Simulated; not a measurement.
{"formula": "Li5Pt2H9", "space_group": "I4/mcm", "property": "Seebeck coefficient against doping and temperature", "of": {"carriers": "electrons"}, "method": {"name": "Boltzmann equation at a constant relaxation time, on HSE06's bands with spin–orbit coupling, as our own script fitted them to its levels and r²SCAN's", "program": "The DFT code and BoltzTraP2 26.3.1", "known_error": "In our tests on 16 doped crystals with gaps under 1 eV in r²SCAN, it missed 66 measured coefficients by 20 μV/K in the median, and nine in ten by under 70."}, "notes": ["BoltzTraP2 interpolated the bands from 95 k-points that symmetry leaves distinct, and misses further points near the edges by about 1 meV.", "Each mass is that of one parabolic band with as many electrons and the same conductivity or Seebeck coefficient. Those are of the electrons alone, and count the undoped crystal's own among them.", "The values without an axis are for grains of all orientations side by side.", "While one sign of carrier conducts, the coefficient depends on how the relaxation time changes with energy, and not on its length. The second set of values has scattering in proportion to the density of states, which in doped crystals missed measurements by more, nearly always falling short, and sometimes had the wrong sign.", "The highest power factor is sought among the dopings of 10¹⁷ to 10²¹ per cm³ that give the coefficient the carriers' own sign, and leave the Fermi level within 0.5 eV of the gap.", "Doping only moves the Fermi level in the static crystal's bands, which is crude at 10²¹ per cm³. Phonon drag and polarons are left out, and whether the crystal can be so doped or so heated isn't calculated."], "caution": "Some of these results are doubtful; see the notes after them.", "values": {"net_doping_per_cm3": [1e+18, 1e+19, 1e+20, 1e+21], "seebeck_coefficient_microvolt_per_K": {"300 K": [-386, -196, -59, null], "600 K": [-474, -280, -110, null], "900 K": [-408, -329, -150, null]}, "seebeck_coefficient_with_scattering_by_density_of_states_microvolt_per_K": {"300 K": [-338, -156, -39, null], "600 K": [-428, -236, -78, null], "900 K": [-440, -285, -112, null]}, "seebeck_coefficient_by_axis_microvolt_per_K": {"a": {"300 K": [-386, -197, -60, null], "600 K": [-474, -280, -110, null], "900 K": [-399, -329, -150, null]}, "c": {"300 K": [-385, -196, -59, null], "600 K": [-474, -279, -110, null], "900 K": [-417, -328, -149, null]}}, "conductivity_over_relaxation_time_1e18_per_ohm_m_s": {"300 K": [0.068, 0.68, 6.7, null], "600 K": [0.068, 0.67, 6.6, null], "900 K": [0.098, 0.67, 6.5, null]}, "conductivity_over_relaxation_time_by_axis_1e18_per_ohm_m_s": {"a": {"300 K": [0.052, 0.52, 5.0, null], "600 K": [0.051, 0.51, 5.0, null], "900 K": [0.075, 0.51, 5.0, null]}, "c": {"300 K": [0.1, 1.0, 9.9, null], "600 K": [0.1, 1.0, 9.8, null], "900 K": [0.14, 0.99, 9.7, null]}}, "undoped_seebeck_coefficient_microvolt_per_K": {"600 K": -364, "900 K": -268}, "undoped_seebeck_coefficient_with_scattering_by_density_of_states_microvolt_per_K": {"600 K": -651, "900 K": -458}, "undoped_seebeck_coefficient_by_axis_microvolt_per_K": {"a": {"600 K": -350, "900 K": -245}, "c": {"600 K": -379, "900 K": -293}}, "undoped_conductivity_over_relaxation_time_1e18_per_ohm_m_s": {"600 K": 0.0029, "900 K": 0.061}, "undoped_conductivity_over_relaxation_time_by_axis_1e18_per_ohm_m_s": {"a": {"600 K": 0.0022, "900 K": 0.047}, "c": {"600 K": 0.0043, "900 K": 0.089}}, "undoped_carriers_of_each_sign_per_cm3": {"600 K": 3.3e+16, "900 K": 7.1e+17}, "fermi_level_above_the_conduction_band_bottom_eV": {"300 K": [-0.05, 0.02, 0.18, null], "600 K": [-0.15, -0.03, 0.16, null], "900 K": [-0.26, -0.1, 0.14, null]}, "conductivity_mass_in_electron_masses": {"300 K": [0.41, 0.41, 0.42, null], "600 K": [0.42, 0.42, 0.43, null], "900 K": [0.42, 0.42, 0.43, null]}, "seebeck_mass_in_electron_masses": {"300 K": [0.43, 0.43, 0.43, null], "600 K": [0.43, 0.43, 0.44, null], "900 K": [0.43, 0.43, 0.44, null]}, "highest_power_factor_over_relaxation_time_1e10_W_per_m_K2_s": {"300 K": 2.9, "600 K": 8.1, "900 K": 15}, "doping_at_that_power_factor_per_cm3": {"300 K": 2e+19, "600 K": 7e+19, "900 K": 1e+20}, "seebeck_coefficient_at_that_power_factor_microvolt_per_K": {"300 K": -133, "600 K": -134, "900 K": -134}, "gap_of_these_bands_eV": 0.78}, "structure": {"cell": {"a": 8.314, "c": 8.465}, "sites": [["Li", "4c", 0, 0, 0], ["Li", "16l", 0.149, 0.649, 0.1581], ["Pt", "8h", 0.3421, 0.8421, 0], ["H", "4d", 0, 0.5, 0], ["H", "32m", 0.0743, 0.2283, 0.1353]], "relaxed_in": "r²SCAN", "starting_structure": "a calculated one from the Materials Project"}, "ground_state": {"method": "r²SCAN", "program": "dft", "energy_above_hull_meV_per_atom": 4, "magnetic_order": "none"}, "notes_on_the_results": {"notes": ["The bands are r²SCAN's, corrected by a fit to HSE06's own levels at 35 k-points. Near the edges the fit misses a point that is left out of it by about 1 meV, on average.", "The bands have a gap of 0.78 eV, against a gap of 0.17 eV in r²SCAN with spin–orbit coupling. HSE06 was made self-consistent on a thin k-mesh, which can widen a narrow gap by about 0.05 eV.", "Within 0.3 eV of their bottom, the conduction bands have minima at Γ (one valley).", "The undoped crystal's own electrons and holes change the coefficient by 10 μV/K or more up to 10¹⁸ per cm³ at 900 K, and the second set's often at heavier doping and lower temperature too. Those values hang on the gap, and on giving electrons and holes the same relaxation time.", "The undoped values hang on the gap, and the coefficient above all on the assumption that electrons and holes have the same relaxation time. At 600 K they hold only for a perfect crystal, since a real one's defects can outnumber so few carriers. At 300 K the gap is too wide for the sums to give them.", "A null Seebeck coefficient at one doping is where the Fermi level would lie over 0.5 eV beyond the gap, which wasn't calculated.", "The remaining notes are on the crystal's structure and ground state.", "In r²SCAN, a gap as narrow as this crystal's is often half the real one, or less."]}, "run_times": {"this_property": ["r²SCAN+SOC single point with band energies, 5 runs (32 atoms, 4×4×4 k-mesh): from 12 s (bands at 5 k-points) to 22 s (bands at 89 k-points) on 16 vCPUs, summing to 81 s.", "Gaussian-process model of a hybrid's correction to the bands, 3 runs: 1 s each on 4 vCPUs (AMD EPYC), summing to 3 s.", "HSE06+SOC single point with band energies, 2 runs (32 atoms, 16 k-points, light settings): 2.2 min (bands at 12 k-points) and 2.4 min (bands at 18 k-points) on 16 vCPUs (Intel Xeon).", "BoltzTraP2, band interpolation and Boltzmann transport (32 atoms, 3 bands, 95 irreducible k-points): 2 s on 4 vCPUs (AMD EPYC).", "BoltzTraP2, band interpolation and search for valleys (32 atoms, 3 bands, 95 irreducible k-points): 2 s on 4 vCPUs (AMD EPYC).", "Together these used 95 vCPU-minutes."]}}